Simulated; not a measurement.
{"formula": "K3NaIrO6", "space_group": "R-3c", "property": "Mössbauer parameters", "of": {"nucleus": "193Ir"}, "method": {"name": "r²SCAN", "program": "dft", "known_error": "These runs use the DFT code's usual PAW data, as the ground state did."}, "notes": ["The hyperfine field rests on the calculated magnetic order, leaves out its orbital and dipolar parts, which can be as large, and isn't given as a value. It has hardly been tested at this nucleus, and may be several times off.", "Spin–orbit coupling is left out, which can move the gradients at and beside Ir. In our tests it moved some heavy elements' by next to nothing, and Bi's in Bi₂Se₃ by over half.", "The gradients are those of the magnetic state, whose order, uneven filling of the orbitals or slight distortion can give a site a gradient or an asymmetry that the structure's symmetry forbids.", "The gradient at Ir depends on how its open d shell is filled, which spin–orbit coupling, left out here, can change. In our tests on four salts of Fe with nearly degenerate d orbitals, the splittings were mostly 1.6 to 3 times too large.", "The remaining notes are on the crystal's structure and ground state.", "The magnetic orders were compared without spin–orbit coupling, which is strong on Ir, and can change which is lowest.", "r²SCAN can choose the wrong magnetic order, or give one to a crystal that really has none."], "caution": "The crystal's structure or ground state is in some doubt; see the notes after the results.", "values": {"sites": {"Ir": {"isomer_shift_mm_per_s": 2.5, "quadrupole_splitting_mm_per_s": -5.15, "Vzz_1e21_V_per_m2": -33.3, "asymmetry": 0.07, "Vzz_axis": "along c", "contact_hyperfine_field_T": null}}}, "structure": {"cell": {"a": 10.155, "c": 11.671}, "sites": [["K", "18e", 0.354, 0, 0.25], ["Na", "6a", 0, 0, 0.25], ["Ir", "6b", 0, 0, 0], ["O", "36f", 0.0169, 0.1579, 0.4066]], "relaxed_in": "r²SCAN", "starting_structure": "a calculated one from the Open Quantum Materials Database"}, "ground_state": {"method": "r²SCAN", "program": "dft", "energy_above_hull_meV_per_atom": 23, "magnetic_order": "antiferromagnetic", "kind_of_order_is_decided_in_this_method": false}, "notes_on_the_results": {"notes": ["The parameters are for atoms at rest. Velocities are for the γ ray of 73 keV. The splitting has the sign of eQVzz, for the ground level's tabulated quadrupole moment Q of +751 mb (Stone, IAEA, INDC(NDS)-0833, 2021).", "At Ir the calculation gives a contact hyperfine field of size 28.6 T.", "By Löwdin's projections in the DFT code, Ir's d orbitals hold 6.38 electrons, and dxy + dx²−y² − (dxz + dyz)/2 − dz² is −0.26, with z along the axis of Vzz. These counts move charge from anions to cations, so they compare only between sites with like neighbours, and to about 0.03 electron. A positive imbalance makes Vzz more positive, but uneven p orbitals, which aren't counted, often outweigh it.", "The isomer shift is against Ir metal, from the density at the nucleus by a straight line that is fitted to the measured shifts of 7 sites. So few sites make the known error itself unsure, and five of them are complex ions, which we calculated in salts of our own choice.", "The remaining notes are on the crystal's structure and ground state.", "The magnetic order is undecided, since the lowest states are too close to rank with confidence.", "In its magnetic order, a distortion shifts atoms by up to 0.01 Å, which is averaged out in the structure that is given.", "Without a U, the gap in r²SCAN of a compound with moments on an open d shell can be several times too narrow.", "We don't give the band gap with spin–orbit coupling, which is in doubt."]}, "run_times": {"this_property": ["r²SCAN single point with electric field gradients (44 atoms, 160 k-points, spin-polarised): 3.0 min on 16 vCPUs (Intel Xeon).", "r²SCAN single point with electric field gradients on a coarser k-mesh as a check (44 atoms, 72 k-points, spin-polarised): 3.9 min on 16 vCPUs (Intel Xeon).", "r²SCAN single point (44 atoms, 250 k-points, spin-polarised): 10 min on 16 vCPUs (AMD EPYC).", "Together these used 4.5 vCPU-hours."]}}